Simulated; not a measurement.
{"formula": "Cs2CuCdBr6", "space_group": "I4/mmm", "property": "relaxed structure and formation energy", "method": {"name": "r²SCAN+U+rVV10 (U = 3 eV on Cu)", "program": "dft", "known_error": "On oxides, oxysalts and halides of mono- and divalent Cu in our tests, each left out of the fit of its elements' energies, it missed measured formation enthalpies by 0.02 eV per atom on average. Its competing phases and elements may have used any of our builds. Put on one zero, their energies agreed within 0.13 meV per atom in nine of ten, but about one magnetic run in fifty ended in another state."}, "notes": ["A learned potential took the relaxation's first steps, and DFT finished it. No distortion of lower symmetry was looked for, except any that an order of spins or orbitals brings, so the crystal may be unstable against one.", "The hull is built from a list of measured and predicted phases of these elements, in the same method. Most of those were relaxed by a learned potential and then loosely by DFT, which in a few left the potential's cell as it was.", "The energies of the metals with a U, and of O₂, F₂ and Cl₂, each have a shift that is fitted to measured formation enthalpies.", "A label such as Br1 counts that element's sites, in the structure's order.", "Our list of phases has no other structure of this formula, so none was compared.", "Its gap is called direct or indirect in the zone of the magnetic cell, which is twice as large as the crystal's primitive cell and folds its bands.", "In our tests on five chlorides and bromides, the gap in r²SCAN with a U was up to 1.5 eV too narrow.", "r²SCAN+U+rVV10 can choose the wrong magnetic order, or give one to a crystal that really has none."], "caution": "Some of these results are doubtful; see the notes after them.", "structure": {"cell": {"a": 7.518, "c": 11.133}, "sites": [["Cs", "4d", 0, 0.5, 0.25], ["Cu", "2a", 0, 0, 0], ["Cd", "2b", 0, 0, 0.5], ["Br", "4e", 0, 0, 0.268], ["Br", "8h", 0.2305, 0.2305, 0]], "relaxed_in": "r²SCAN+U+rVV10 (U = 3 eV on Cu)", "before_relaxation": {"source": "a calculated one from the Alexandria database", "space_group": "I4/mmm", "cell": {"a": 7.713, "c": 11.675}, "sites": [["Cs", "4d", 0, 0.5, 0.25], ["Cu", "2a", 0, 0, 0], ["Cd", "2b", 0, 0, 0.5], ["Br", "4e", 0, 0, 0.2786], ["Br", "8h", 0.2257, 0.2257, 0]]}}, "values": {"formation_energy_eV_per_atom": -1.288, "energy_above_hull_meV_per_atom": 23, "band_gap_eV": 0.62, "gap_is_direct": false, "least_direct_gap_eV": 0.87, "density_g_per_cm3": 4.86, "volume_Å3_per_atom": 31.47, "magnetic_order": "antiferromagnetic", "kind_of_order_is_decided_in_this_method": true, "net_moment_μB_per_formula_unit": 0.0, "dimensions_of_bonding": 3, "is_polar": false, "nearest_neighbours_Å": {"Cu–Br": 2.45, "Cd–Br": 2.58, "Cs–Br": 3.76}, "neighbours": {"Cs": "12 Br (4 at 3.76 and 8 at 3.85 Å) [CsBr₁₂ cuboctahedron]", "Cu": "6 Br (4 at 2.45 and 2 at 2.98 Å) [CuBr₆ octahedron, uneven bonds]", "Cd": "6 Br (2 at 2.58 and 4 at 2.87 Å) [CdBr₆ octahedron, uneven bonds]", "Br1": "1 Cd at 2.58 Å, 1 Cu at 2.98 Å (Cd–Br–Cu 180°) and 4 Cs at 3.76 Å", "Br2": "1 Cu at 2.45 Å, 1 Cd at 2.87 Å (Cu–Br–Cd 180°) and 4 Cs at 3.85 Å"}, "lowest_mixture_of_other_formulas": [{"formula": "CsCdBr3", "space_group": "P6_3/mmc", "share_of_atoms": 0.5, "formation_energy_eV_per_atom": -1.498, "structure_is_from": "the Materials Project"}, {"formula": "CsCuBr3", "space_group": "C222_1", "share_of_atoms": 0.5, "formation_energy_eV_per_atom": -1.125, "structure_is_from": "the Materials Project"}], "energy_above_that_mixture_meV_per_atom": 23}, "notes_on_the_results": {"notes": ["Through its 6 Br, Cu shares corners with 6 Cd. Through its 6 Br, Cd shares corners with 6 Cu. That count leaves out Cs.", "The formation energy is relative to bcc Cs, Cu's fitted energy, hcp Cd and solid Br₂.", "Occupations of the d shells' natural orbitals, out of 1 for each spin, with U = 3 eV on Cu: Cu, majority 1.00 × 3, 0.99 × 2 and minority 1.00 × 3, 0.99, 0.59.", "The electrons with a U may settle in several states, and this is the lowest that a search found in this cell."]}, "run_times": {"relaxation_and_ground_state": ["The learned potential PET-MAD, first guess at the structure, which DFT may not use (10 atoms): 16 s on 4 vCPUs (AMD EPYC).", "r²SCAN+U+rVV10 single point, 9 runs: from 12 s (10 atoms, 75 k-points, light settings) to 30 s (20 atoms, 8 k-points, spin-polarised, light settings) on 4 vCPUs (Intel Xeon), summing to 3.1 min.", "r²SCAN+U+rVV10 single point, 4 runs (20 atoms, spin-polarised): from 10 s (32 k-points, light settings) to 29 s (64 k-points) on 16 vCPUs (Intel Xeon), summing to 66 s.", "r²SCAN+U+rVV10 search for the lowest filling of the orbitals, 2 runs (spin-polarised, light settings): 29 s (20 atoms, 4 k-points) and 41 s (10 atoms, 2×2×2 k-mesh) on 4 vCPUs (Intel Xeon).", "r²SCAN+U+rVV10 relaxation (10 atoms, 75 k-points, spin-polarised, 6 steps): 15 s on 16 vCPUs (Intel Xeon).", "r²SCAN+U+rVV10 single point with band energies, 2 runs (20 atoms, 64 k-points, spin-polarised): 38 s (bands at 59 k-points) and 45 s (bands at 38 k-points) on 16 vCPUs (Intel Xeon).", "Together these used 62 vCPU-minutes."]}}